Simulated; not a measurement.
{"formula": "NdTe", "space_group": "Fm-3m", "property": "shifts of the vibrations at Γ with pressure", "method": {"name": "harmonic modes at Γ, from force constants by displacements in r²SCAN+rVV10, in cells with 2% less and more volume, with the shape and atoms relaxed", "program": "Our DFT code, with our own scripts for the modes and their slopes", "known_error": "In our only test on a metal, Sb, the slope was nearly twice the measured one, while in 14 insulators without moments, half of 62 measured slopes, all under 10 cm⁻¹ per GPa, were met within 0.4."}, "notes": ["A Grüneisen parameter is −d ln ν/d ln V, and a slope is that times the frequency over the bulk modulus, both at zero pressure and 0 K.", "In our tests, two codes' Grüneisen parameters differed by up to 0.15 for lines above 170 cm⁻¹, and mostly by up to 0.4 for those from 90 to 150, and none under 90 was compared. For a line near 90 cm⁻¹ that pressure softens fast, they were −5.9 and −4.4.", "In our tests on 20 non-magnetic metals in r²SCAN, 1.5 times the k-points along each axis changed the highest line's Grüneisen parameter by 3% or less in 18, and by 10 and 14% in the other two.", "The k-points can move a metal's low modes far: in our tests a denser mesh raised one by half in one metal, and made a large imaginary one real in another.", "Our tests of these vibrations against measurement had no crystal with a partly filled 4f shell in the core.", "The values leave out spin–orbit coupling.", "The remaining notes are on the crystal's structure and ground state.", "Only estimates put some other structures of this formula higher, so one may still be lower. They rest partly on a stored DFT result in VASP's r²SCAN+rVV10, shifted by a fit to the scale of our DFT code's r²SCAN+rVV10, and partly on a structure that a learned potential relaxed, and DFT didn't.", "Nd is calculated as trivalent, with its 4f electrons held in the core, so their moment and levels are left out. Its PAW file is pslibrary's, regenerated with an added f projector that was set by agreement with VASP.", "The ground state's values with spin–orbit coupling are our DFT code's without it, plus the changes that VASP finds in r²SCAN, since our DFT code can't add it with our PAW files that hold 4f electrons in the core."], "caution": "Some of these results are doubtful; see the notes after them.", "structure": {"cell": {"a": 6.328}, "sites": [["Nd", "4a", 0, 0, 0], ["Te", "4b", 0.5, 0.5, 0.5]], "relaxed_in": "r²SCAN+rVV10", "starting_structure": "a measured one from the Crystallography Open Database"}, "values": {"highest_mode_slope_cm-1_per_GPa": 4.6, "highest_mode_gruneisen_parameter": 2.0, "least_gruneisen_parameter_of_modes_from_50_cm-1": 2.0, "modes": [{"frequency_cm-1": 152, "symmetry": "T1u", "allowed_in": "infrared", "gruneisen_parameter": 2.0, "slope_cm-1_per_GPa": 4.6, "kinetic_energy_and_motion": "Te 53%, Nd 47%"}], "bulk_modulus_GPa": 65}, "ground_state": {"method": "r²SCAN+rVV10", "program": "our DFT code", "energy_above_hull_meV_per_atom": 0, "magnetic_order_without_4f_moments": "none"}, "notes_on_the_results": {"notes": ["If it's really a metal, free electrons largely hide the infrared lines.", "A separate calculation of its harmonic spectrum, by frozen waves, found no imaginary mode at its own wavevectors."]}, "run_times": {"this_property": ["Our DFT code, r²SCAN+rVV10 relaxation in a fixed cell, 3 runs (2 atoms, 15×15×15 k-mesh, 1 step): 13 to 14 s each on 4 vCPUs (Intel Xeon), summing to 40 s.", "Our DFT code, r²SCAN+rVV10 finite-difference Γ-point phonons with their ground state, 3 runs (2 atoms, 15×15×15 k-mesh): 15 to 20 s each on 16 vCPUs (Intel Xeon), summing to 52 s.", "Together these used 17 vCPU-minutes."]}}